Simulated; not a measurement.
{"formula": "Sr3Ga4O9", "space_group": "P-1", "property": "point defect", "of": {"defect": "Li on Sr's site", "site": ["Sr", "2i", 0.0587, 0.0521, 0.1889]}, "method": {"name": "HSE06 supercell at one k-point, with the atoms relaxed from where r²SCAN left them after a search in PBEsol, and corrected for its size, with r²SCAN's changes of energy in a larger supercell of 256 atoms", "program": "VASP 6.6.1, with our DFT code for the band gap and the permittivities, and pydefect 0.10.1 for the correction", "known_error": "Only two deep acceptors' levels were checked, which were 0.06 and 0.13 eV deeper than measured; it binds localised holes less deeply than our study in r²SCAN, by up to 2 eV in the widest gaps; those tests had no larger supercell and no relaxation in the hybrid."}, "notes": ["This Li has no valence electron left to give once the defect's charge is −1, so at +1 the further holes are on the host's atoms. Only the nearest neighbours are listed, so longer bonds may be left out. An element's sites are numbered in the order in which the structure lists them.", "The remaining notes are on the crystal's structure and ground state.", "The gap in r²SCAN is typically 20 to 30% too narrow, by our tests."], "caution": "Some of these results are doubtful; see the notes after them.", "structure": {"cell": {"a": 6.752, "b": 8.037, "c": 9.721, "alpha": 85.1, "beta": 72.56, "gamma": 74.36}, "sites": [["Sr", "2i", 0.0587, 0.0521, 0.1889], ["Sr", "2i", 0.1855, 0.5684, 0.177], ["Sr", "2i", 0.3132, 0.2148, 0.4605], ["Ga", "2i", 0.2511, 0.7496, 0.4434], ["Ga", "2i", 0.3355, 0.5515, 0.7336], ["Ga", "2i", 0.3906, 0.1709, 0.8006], ["Ga", "2i", 0.4388, 0.8055, 0.919], ["O", "2i", 0.0195, 0.8168, 0.3761], ["O", "2i", 0.206, 0.3734, 0.7632], ["O", "2i", 0.2171, 0.7409, 0.6383], ["O", "2i", 0.2425, 0.0155, 0.8984], ["O", "2i", 0.292, 0.2423, 0.2027], ["O", "2i", 0.3016, 0.6359, 0.9123], ["O", "2i", 0.377, 0.5223, 0.371], ["O", "2i", 0.4104, 0.801, 0.1143], ["O", "2i", 0.4368, 0.8973, 0.3849]], "relaxed_in": "r²SCAN", "starting_structure": "a calculated one from the Materials Project"}, "values": {"host_band_gap_eV": 4.69, "stable_charges": [1, 0, -1], "transition_levels": [{"charges": "+1/0", "above_valence_band_eV": 0.83, "below_conduction_band_eV": 3.85}, {"charges": "0/-1", "above_valence_band_eV": 1.18, "below_conduction_band_eV": 3.51}], "capture_of_a_carrier": {"charge_before": 0, "captures": "electron", "zero_phonon_line_eV": 3.51, "relaxation_energy_eV": 1.28, "mean_phonon_energy_meV": 49, "huang_rhys_factor": 26.1, "classical_barrier_to_nonradiative_capture_eV": 0.97, "emission_peak_if_radiative_eV": 2.23, "emission_width_at_300_K_eV": 0.69}}, "ground_state": {"method": "r²SCAN", "program": "our DFT code", "energy_above_hull_meV_per_atom": 0, "magnetic_order": "none"}, "notes_on_the_results": {"notes": ["Charges from +1 to −1 were calculated, in a supercell of 96 atoms whose images lie 11.8 Å apart. There, at one mean-value k-point, away from Γ, VASP relaxed 82 defect structures with PBEsol, and then, with r²SCAN, the best at each charge that the defect held. A relaxation stops, often at its first step in the second functional, once it is predicted to gain under 4 meV more in the first or 8 meV in the second, and that gain is counted. One that runs out of steps may have up to 50 meV left. The size correction (after Kumagai and Oba) uses a static permittivity of 8.3 to 10.1 by axis. Each of three sites of Sr had its own search through the charges. The numbers here are for the site Sr1, on which the defect costs least in r²SCAN, to within 0.05 eV, at a charge of 0.", "VASP then relaxed the perfect cell and four of the defect's structures in HSE06, on the same lattice. The perfect cell's atoms moved by up to 0.03 Å, which gained 0.06 eV, and the defect's structures were given the same moves beforehand. The valence-band top is the perfect cell's highest level, moved by r²SCAN's step from its k-point to the true top. The gap of 4.69 eV is HSE06's by our DFT code on r²SCAN's structure, plus the 0.05 eV by which relaxing widened it at the cell's k-point.", "With r²SCAN, VASP also relaxed the states that are stable or nearly so in a larger supercell, of 256 atoms whose images lie 15.7 Å apart, and corrected them likewise. That changed their energies by +0.14 eV at +1, −0.01 eV at 0 and 0.00 eV at −1. HSE06 wasn't run in that cell, and its energies at those charges are given the same changes.", "As the Fermi level rises through the gap, the defect's charge goes from +1 to 0, then −1. (+1/0) lies 0.83 eV above the valence-band top and 3.85 eV below the conduction-band bottom. (0/−1) lies 1.18 eV above the valence-band top and 3.51 eV below the conduction-band bottom.", "Counting from the valence-band top, the study from r²SCAN's energies, in HSE06's gap of 4.64 eV on r²SCAN's structure, has (+1/0) unsettled at 0.02 eV; (0/−1) at 1.74 eV. That study's energy at a charge of 0 isn't plain r²SCAN's, whose self-interaction tends to spread a carrier. The trapped hole's energy is taken from its orbital, as calculated in the same structure without that carrier.", "At a charge of −1, it has 3 O at 2.00 to 2.39 Å, where Sr had 6 O at 2.45 to 2.75 Å (of which 3 O are now 2.87 to 3.61 Å away), and lies 0.7 Å off the site. At a charge of 0, with one unpaired electron and 83% of the atoms' spin on one O, it has 3 O at 1.96 to 2.08 Å, where Sr had 6 O at 2.45 to 2.75 Å (of which 3 O are now 3.31 to 3.72 Å away), and lies 1.0 Å off the site. At a charge of +1, it has 4 O at 2.00 to 2.32 Å, where Sr had 6 O at 2.45 to 2.75 Å (of which 2 O are now 2.86 to 4.00 Å away), and lies 0.8 Å off the site, and one O atom has moved 1.6 Å off its site, and two O have formed a bond of 1.47 Å.", "The defect's own relaxation in HSE06 gained 0.05 eV at +1, 0.03 eV at 0 and 0.01 eV at −1. With self-interaction taken out, the study in r²SCAN traps a hole 1.74 eV from the valence-band top, at a charge of 0. Methods can differ by half an eV or more on such a carrier, even on one structure.", "At a charge of 0 the defect can capture an electron from the conduction-band bottom, which frees 3.51 eV. The atoms then move, by 5.2 amu^½ Å in mass-weighted distance, and give 1.28 eV to phonons, so the emission peaks at 2.23 eV. Of that relaxation, 0.37 eV is the correction for the cell's size, mostly for the ions' polarisation beyond it. The motion and its forces are only those within the cell. By the forces that set off that motion, the phonons' mean energy is 49 meV, and so the Huang–Rhys factor is 26. That makes the band 0.59 eV wide at half its height in the cold, and 0.69 eV at 300 K. The two states' parabolas cross 0.97 eV up, which is the classical barrier to capture without light. Any error in HSE06's gap passes into these energies. Stiff modes rule the phonons' mean energy, so the Huang–Rhys factor is a lower bound. In our one test, HSE06 put the emission of C in GaN 0.6 eV too low.", "At a charge of +1 at least one starting structure didn't settle, or rearranged the whole cell, and is left out.", "The levels on the other sites are only for information, and are from r²SCAN's energies in the first supercell, counted from HSE06's valence-band top. On Sr3 it costs 0.36 eV less in mid-gap, and has (+1/−1) at 1.34 eV. On Sr2 it costs 0.04 eV less in mid-gap, and has (+1/−1) at 1.41 eV.", "In the study in r²SCAN, the last hole at a charge of +1 is bound hardly more deeply, if at all, than one that traps itself in the perfect crystal, which gains 1.07 eV with its self-interaction avoided. So it may belong or pass to the host, and that charge may not be stable. HSE06 often makes so wide a gap too narrow, by a few tenths of an eV or, in the widest, by over 2 eV, so levels may lie further from one edge or both than is given, and one just inside the true gap may be missed."]}, "run_times": {"this_property": ["Our DFT code, r²SCAN single point (32 atoms, 24 k-points): 13 s on 4 vCPUs (Intel Xeon 6975P-C).", "Our DFT code, HSE06 single point with band energies (32 atoms, 12 k-points, bands at 7 k-points): 5.2 min on 16 vCPUs (AMD EPYC).", "Our DFT code, r²SCAN single point with band energies (32 atoms, 60 k-points, bands at 4 k-points): 36 s on 4 vCPUs (AMD EPYC 9R45).", "Our DFT code, r²SCAN DFPT Γ-point phonons, permittivity and Born charges with their ground state (32 atoms, 24 k-points, further k-points of its own for the field's response): 2.4 min on 16 vCPUs (AMD EPYC).", "pydefect, finite-size charge corrections, 95 runs: 2 to 4 s each on 4 vCPUs, summing to 3.9 min.", "Its runs, timed or not, include those on the perfect crystal, and the semilocal search for the defect's structures."]}}